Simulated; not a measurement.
{"formula": "BaGeTeO6", "space_group": "P-6c2", "property": "second-order optical susceptibility", "method": {"name": "r²SCAN perturbation theory to third order, for the electrons at low frequency with the ions held", "program": "The DFT code, with our own scripts for the figures over directions", "known_error": "In our tests on 17 crystals with gaps over 1.5 eV in r²SCAN, a main entry was typically 15% from the one measured with infrared light and at worst 3 times it, in NaNO₂, and small entries were far rougher."}, "notes": ["The response has local fields but no excitons, and keeps r²SCAN's own gap, which is about 3.9 eV on its k-mesh, though a mesh can miss the band edges.", "d is half of χ⁽²⁾, in Voigt's notation with x along a and z along c. Symmetry, and Kleinman's at low frequency, gives the entries that aren't listed, and all change sign in the inverted crystal.", "A powder's d is Kurtz and Perry's root mean square over orientations, which ignores phase matching. The largest d is a size, without its sign.", "Miller's ratio is the powder's d over the cube of the mean linear susceptibility.", "A direction in square brackets is a lattice vector's.", "The values leave out spin–orbit coupling.", "The remaining notes are on the crystal's structure and ground state.", "The gap in r²SCAN is typically 20 to 30% too narrow, by our tests."], "structure": {"cell": {"a": 5.109, "c": 11.669}, "sites": [["Ba", "2b", 0, 0, 0.25], ["Ge", "2c", "1/3", "2/3", 0], ["Te", "2e", "2/3", "1/3", 0], ["O", "12l", 0.0039, 0.3885, 0.093]], "relaxed_in": "r²SCAN", "starting_structure": "a calculated one from the Open Quantum Materials Database"}, "values": {"powder_d_pm_per_V": 0.89, "largest_d_with_pump_and_harmonic_polarised_alike_pm_per_V": 1.3, "light_polarised_for_that_d": "along [1 −1 0]", "d_pm_per_V": {"d22": -1.3}, "refractive_indices_for_light_polarised": {"across c": 1.841, "along c": 1.731}, "miller_ratio_pm_per_V": 0.078}, "ground_state": {"method": "r²SCAN", "program": "dft", "energy_above_hull_meV_per_atom": 0, "magnetic_order": "none"}, "run_times": {"this_property": ["r²SCAN DFPT Raman tensors and χ⁽²⁾ with their ground state (18 atoms, 18 k-points, 32-point k-mesh for the density and further k-points of its own for the field's response): 65 s on 16 vCPUs (AMD EPYC)."]}}